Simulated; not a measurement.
{"pair": "Tc–Ir", "atomic_numbers": [43, 77], "series": ["Short-range repulsion between Tc and another atom", "Short-range repulsion between Ir and another atom"], "about": "The energy of two neutral atoms as they're pushed together, over that of the separate atoms in the same method. It sets how an ion scatters and slows in plasma etching, sputtering and implantation. Each value is that of the lowest electronic state found with the nuclei at rest. A real collision can be too fast to stay in that state, and can eject electrons, and in a solid the neighbours change the last few eV.", "method": "All-electron calculations in PySCF, spin-unrestricted, with scalar relativity (spin-free X2C), Gaussian nuclei, density fitting and no spin–orbit coupling. The basis is Dyall's uncontracted all-electron triple-zeta one, to which we added even-tempered diffuse functions, and d and f functions in its gaps. It has no counterpoise correction. Of the functionals, r²SCAN is the main one, and only ωB97M-V has a term for dispersion.", "search": "At each distance r²SCAN searched the spins and the numbers of filled σ, π, δ and φ orbitals, in the like double-zeta basis, with real orbitals and the symmetry C2v. It moved one electron at a time, tried the neighbouring distances' configurations and orbitals, and tried opposite spins on the two atoms. The other methods ranked up to twelve of its configurations within 2 eV of its lowest, in that basis. Its own lowest few and each of theirs were then run in the triple-zeta basis, where each method gives its lowest. They all start from r²SCAN's orbitals, so they can miss a state that it puts higher or lacks, as where Hartree–Fock would part the two spins further, or slide into another of the same symmetry. No solution's stability was tested, so one may be a saddle point, and too high. For each free atom, up to eight within 2 eV were run in every method. A d-block atom was also run from every high-spin filling of its s and d orbitals, and of their hybrids. Under about 100 eV, Hartree–Fock then made a like search of its own for the pair, and gives the lower of its two results. MP2 and CCSD(T) weren't run on that search's states. Since r²SCAN doesn't keep Tc's d⁵s², every method, with MP2 and CCSD(T), was also run under about 15 eV from the free atoms' Hartree–Fock orbitals, with Tc in that state and any spins opposed, and gives its lowest result.", "correlated_methods": "CCSD(T) is unrestricted MP2 in the triple-zeta basis, plus the difference between CCSD(T) and MP2 in the double-zeta one, without its highest empty orbitals. For the pair it's the lowest over the configurations that are lowest in r²SCAN, ωB97M-V or MP2. A run with an amplitude over 0.6 has broken down, and isn't counted, for the pair or for an atom. CCSD(T) also needs the same Hartree–Fock determinant in both bases. So under 100 eV it isn't given where a jump in the difference between their MP2 correlation energies suggests otherwise, as at about 0.2% of points. MP2 and CCSD(T) correlate the outer 16 of the 120 electrons, and are given only at distances where a gap still lies between those and the rest. In MP2 tests of four heavy pairs that freeze shallow shells, that raised the repulsion by up to 4% at 20 to 110 eV, and by up to 16% at a few eV.", "formulas": "ZBL, Kr–C and Molière aren't calculations of this pair. They're the general screened Coulomb formulas that simulators of sputtering and implantation use, with the last two on Firsov's screening length, as in SDTrimSP's manual (Mutzke et al., report IPP 2019-02).", "numerical_checks": "A sample of 89 pairs was searched again, about twice as widely. Atoms with open d shells are the hardest to search, and there is one such atom in 39 of those pairs, and two in 14. Of the sample's 1845 distances, the second search was over 0.05 eV lower at 5 (at worst by 0.08 eV, for Mg–La at 2.2 Å, or 4% of its energy of 2.11 eV), and the first at 4 (at worst by 0.12 eV, for Br–Zr at 2 Å, or 7.1% of its energy of -1.67 eV). At 24 test geometries of 12 pairs, a much finer grid, exact integrals on the same density, and dropping fewer nearly dependent functions each moved r²SCAN's repulsion by at most 0.004 eV, and at most 0.7%.", "lab_check": "This sort of pair hasn't been checked against measurements, which we have only for pairs of noble gases. Pairs of noble gases missed our check against 26 curves of 14 pairs, which were fitted to the scattering of fast beams between 1954 and 1974, and mostly come from one review (Leonas, Sov. Phys. Usp. 15, 266 (1973)). At the middles of those curves, from 0.4 to 78 eV, r²SCAN's closest approach is off by a mean 5.4% (the mark was 5%, the signed mean is +3.7% and the worst 13%), CCSD(T)'s by 5.4% and the ZBL formula's by 9.7%. In its changes between pairs, of a mean 0.61 Å, r²SCAN is off by 21% (the mark was a third), with the right sign in 219 of the 222 over 0.1 Å.", "doubts": ["All the methods lack spin–orbit coupling, which is strong in Ir. In rough tests of six pairs with W, Pt, Pb or Bi (smeared r²SCAN without spin, in the double-zeta basis), it raised the repulsion by 8 to 48% at 2 to 5 eV, and moved it by up to 5% near 35 eV, and by at most 0.6% over 200 eV. So the last few eV are probably too low, and the free atom's spin needn't be the real one's.", "Some of these results are doubtful; see the notes after them."], "free_atoms_in_r²SCAN": {"Tc": {"spin": 5, "highest_filled_level_eV": -3.62}, "Ir": {"spin": 3, "highest_filled_level_eV": -5.71}}, "energies_eV": [{"distance_Å": 0.35, "r²SCAN": 10996.1, "LDA": 10970.0, "PBE0": 10990.1, "ωB97M-V": 10995.5, "Hartree–Fock": 11011.6, "MP2": 11005.4, "CCSD(T)": 11006.4, "ZBL": 11957.6, "Kr–C": 10651.6, "Molière": 12252.6}, {"distance_Å": 0.4, "r²SCAN": 7541.3, "LDA": 7519.8, "PBE0": 7536.1, "ωB97M-V": 7540.5, "Hartree–Fock": 7552.8, "MP2": 7548.3, "CCSD(T)": 7548.9, "ZBL": 8206.2, "Kr–C": 7232.2, "Molière": 8703.6}, {"distance_Å": 0.45, "r²SCAN": 5241.9, "LDA": 5224.9, "PBE0": 5237.7, "ωB97M-V": 5241.2, "Hartree–Fock": 5249.2, "ZBL": 5792.2, "Kr–C": 5045.2, "Molière": 6311.0}, {"distance_Å": 0.5, "r²SCAN": 3708.8, "LDA": 3695.3, "PBE0": 3705.7, "ωB97M-V": 3708.5, "Hartree–Fock": 3714.6, "ZBL": 4182.2, "Kr–C": 3599.2, "Molière": 4645.8}, {"distance_Å": 0.6, "r²SCAN": 2001.8, "LDA": 1991.9, "PBE0": 1999.9, "ωB97M-V": 2001.9, "Hartree–Fock": 2006.7, "ZBL": 2298.3, "Kr–C": 1931.3, "Molière": 2600.1}, {"distance_Å": 0.7, "r²SCAN": 1150.9, "LDA": 1143.2, "PBE0": 1149.7, "ωB97M-V": 1151.4, "Hartree–Fock": 1156.4, "ZBL": 1331.5, "Kr–C": 1092.9, "Molière": 1499.8}, {"distance_Å": 0.8, "r²SCAN": 672.8, "LDA": 666.3, "PBE0": 671.8, "ωB97M-V": 673.1, "Hartree–Fock": 678.2, "ZBL": 802.4, "Kr–C": 642.3, "Molière": 883.6}, {"distance_Å": 0.9, "r²SCAN": 396.3, "LDA": 391.2, "PBE0": 395.6, "ωB97M-V": 396.6, "Hartree–Fock": 401.2, "ZBL": 499.0, "Kr–C": 387.9, "Molière": 529.0}, {"distance_Å": 1.0, "r²SCAN": 236.3, "LDA": 232.1, "PBE0": 235.8, "ωB97M-V": 236.6, "Hartree–Fock": 240.9, "ZBL": 318.7, "Kr–C": 238.9, "Molière": 320.7}, {"distance_Å": 1.1, "r²SCAN": 141.9, "LDA": 138.2, "PBE0": 141.5, "ωB97M-V": 142.2, "Hartree–Fock": 146.6, "MP2": 142.8, "CCSD(T)": 143.9, "ZBL": 208.3, "Kr–C": 149.4, "Molière": 196.3}, {"distance_Å": 1.2, "r²SCAN": 84.58, "LDA": 81.11, "PBE0": 84.3, "ωB97M-V": 84.88, "Hartree–Fock": 90.0, "MP2": 85.0, "CCSD(T)": 86.2, "ZBL": 139.0, "Kr–C": 94.47, "Molière": 121.2}, {"distance_Å": 1.3, "r²SCAN": 49.15, "LDA": 45.79, "PBE0": 48.97, "ωB97M-V": 49.51, "Hartree–Fock": 54.98, "MP2": 49.08, "CCSD(T)": 50.52, "ZBL": 94.58, "Kr–C": 60.27, "Molière": 75.37}, {"distance_Å": 1.4, "r²SCAN": 27.39, "LDA": 24.11, "PBE0": 27.34, "ωB97M-V": 27.87, "Hartree–Fock": 33.71, "MP2": 26.87, "CCSD(T)": 28.59, "ZBL": 65.45, "Kr–C": 38.73, "Molière": 47.14}, {"distance_Å": 1.5, "r²SCAN": 14.14, "LDA": 10.93, "PBE0": 14.22, "ωB97M-V": 14.77, "Hartree–Fock": 20.94, "MP2": 13.2, "CCSD(T)": 15.2, "ZBL": 46.0, "Kr–C": 25.03, "Molière": 29.63}, {"distance_Å": 1.6, "r²SCAN": 6.183, "LDA": 3.052, "PBE0": 6.393, "ωB97M-V": 6.981, "Hartree–Fock": 13.41, "MP2": 4.873, "CCSD(T)": 7.154, "ZBL": 32.79, "Kr–C": 16.26, "Molière": 18.71}, {"distance_Å": 1.8, "r²SCAN": -1.07, "LDA": -4.046, "PBE0": -0.649, "ωB97M-V": 0.01, "Hartree–Fock": 6.483, "MP2": -3.223, "CCSD(T)": -0.175, "ZBL": 17.26, "Kr–C": 6.941, "Molière": 7.546}, {"distance_Å": 2.0, "r²SCAN": -3.428, "LDA": -5.931, "PBE0": -2.709, "ωB97M-V": -1.828, "Hartree–Fock": 2.851, "MP2": -4.246, "ZBL": 9.448, "Kr–C": 3.002, "Molière": 3.081}], "closest_approach": {"about": "The turning point of a head-on collision with that energy in the centre-of-mass frame, by interpolating each method's energies.", "values": [{"energy_eV": 1, "distance_Å": {"r²SCAN": 1.716, "LDA": 1.639, "PBE0": 1.726, "ωB97M-V": 1.749, "MP2": 1.663, "CCSD(T)": 1.714, "ZBL": 2.823, "Kr–C": 2.266, "Molière": 2.254}, "formulas'_errors_in_%_of_r²SCAN's_distance": {"ZBL": 64.5, "Kr–C": 32.0, "Molière": 31.3}, "of_the_methods_but_Hartree–Fock": {"spread_in_%_of_r²SCAN's_distance": 6.4, "against_ZBL": "all stop the atoms closer together"}}, {"energy_eV": 3, "distance_Å": {"r²SCAN": 1.663, "LDA": 1.601, "PBE0": 1.669, "ωB97M-V": 1.683, "Hartree–Fock": 1.988, "MP2": 1.629, "CCSD(T)": 1.663, "ZBL": 2.408, "Kr–C": 2.0, "Molière": 2.006}, "formulas'_errors_in_%_of_r²SCAN's_distance": {"ZBL": 44.8, "Kr–C": 20.3, "Molière": 20.6}, "of_the_methods_but_Hartree–Fock": {"spread_in_%_of_r²SCAN's_distance": 4.9, "against_ZBL": "all stop the atoms closer together"}}, {"energy_eV": 10, "distance_Å": {"r²SCAN": 1.545, "LDA": 1.509, "PBE0": 1.547, "ωB97M-V": 1.555, "Hartree–Fock": 1.678, "MP2": 1.533, "CCSD(T)": 1.562, "ZBL": 1.981, "Kr–C": 1.714, "Molière": 1.738}, "formulas'_errors_in_%_of_r²SCAN's_distance": {"ZBL": 28.2, "Kr–C": 10.9, "Molière": 12.5}, "of_the_methods_but_Hartree–Fock": {"spread_in_%_of_r²SCAN's_distance": 3.4, "against_ZBL": "all stop the atoms closer together"}}, {"energy_eV": 30, "distance_Å": {"r²SCAN": 1.385, "LDA": 1.368, "PBE0": 1.385, "ωB97M-V": 1.388, "Hartree–Fock": 1.424, "MP2": 1.383, "CCSD(T)": 1.392, "ZBL": 1.627, "Kr–C": 1.458, "Molière": 1.497}, "formulas'_errors_in_%_of_r²SCAN's_distance": {"ZBL": 17.5, "Kr–C": 5.3, "Molière": 8.1}, "of_the_methods_but_Hartree–Fock": {"spread_in_%_of_r²SCAN's_distance": 1.8, "against_ZBL": "all stop the atoms closer together"}}, {"energy_eV": 100, "distance_Å": {"r²SCAN": 1.168, "LDA": 1.161, "PBE0": 1.167, "ωB97M-V": 1.169, "Hartree–Fock": 1.178, "MP2": 1.17, "CCSD(T)": 1.172, "ZBL": 1.285, "Kr–C": 1.187, "Molière": 1.24}, "formulas'_errors_in_%_of_r²SCAN's_distance": {"ZBL": 10.0, "Kr–C": 1.7, "Molière": 6.2}, "of_the_methods_but_Hartree–Fock": {"spread_in_%_of_r²SCAN's_distance": 0.9, "against_ZBL": "all stop the atoms closer together"}}, {"energy_eV": 300, "distance_Å": {"r²SCAN": 0.954, "LDA": 0.951, "PBE0": 0.953, "ωB97M-V": 0.954, "Hartree–Fock": 0.957, "ZBL": 1.014, "Kr–C": 0.953, "Molière": 1.013}, "formulas'_errors_in_%_of_r²SCAN's_distance": {"ZBL": 6.3, "Kr–C": -0.1, "Molière": 6.3}, "of_the_methods_but_Hartree–Fock": {"spread_in_%_of_r²SCAN's_distance": 0.3, "against_ZBL": "all stop the atoms closer together"}}, {"energy_eV": 1000, "distance_Å": {"r²SCAN": 0.726, "LDA": 0.725, "PBE0": 0.726, "ωB97M-V": 0.726, "Hartree–Fock": 0.727, "ZBL": 0.756, "Kr–C": 0.716, "Molière": 0.776}, "formulas'_errors_in_%_of_r²SCAN's_distance": {"ZBL": 4.1, "Kr–C": -1.3, "Molière": 6.9}, "of_the_methods_but_Hartree–Fock": {"spread_in_%_of_r²SCAN's_distance": 0.2, "against_ZBL": "all stop the atoms closer together"}}, {"energy_eV": 3000, "distance_Å": {"r²SCAN": 0.533, "LDA": 0.532, "PBE0": 0.533, "ωB97M-V": 0.533, "Hartree–Fock": 0.533, "ZBL": 0.554, "Kr–C": 0.528, "Molière": 0.575}, "formulas'_errors_in_%_of_r²SCAN's_distance": {"ZBL": 4.0, "Kr–C": -0.9, "Molière": 7.9}, "of_the_methods_but_Hartree–Fock": {"spread_in_%_of_r²SCAN's_distance": 0.1, "against_ZBL": "all stop the atoms closer together"}}]}, "momentum_transfer_cross_section": {"about": "The classical scattering integral of 1 − cos θ over the impact area, at that energy in the centre-of-mass frame, by our own quadrature. A calculated curve counts only where it's positive, so the pair's attraction is left out. The nuclear stopping is the energy that the moving atom loses to one at rest, integrated over the impact area, and so is that area times half its loss in a head-on collision. It's for the elements' mean masses, and leaves out electronic stopping.", "values": [{"energy_eV": 100, "area_Å²": {"r²SCAN": 4.81, "LDA": 4.75, "PBE0": 4.8, "ωB97M-V": 4.81, "MP2": 4.83, "CCSD(T)": 4.85, "ZBL": 5.96, "Kr–C": 5.01, "Molière": 5.4}, "formulas'_errors_in_%_of_r²SCAN's_area": {"ZBL": 23.9, "Kr–C": 4.1, "Molière": 12.2}, "nuclear_stopping": {"Tc on Ir": {"energy_in_the_laboratory_eV": 151, "eV_Å²": {"r²SCAN": 325.0, "ZBL": 402.0}}, "Ir on Tc": {"energy_in_the_laboratory_eV": 296, "eV_Å²": {"r²SCAN": 638.0, "ZBL": 790.0}}}}, {"energy_eV": 300, "area_Å²": {"r²SCAN": 3.3, "LDA": 3.28, "PBE0": 3.3, "ωB97M-V": 3.3, "ZBL": 3.78, "Kr–C": 3.31, "Molière": 3.69}, "formulas'_errors_in_%_of_r²SCAN's_area": {"ZBL": 14.4, "Kr–C": 0.2, "Molière": 11.8}, "nuclear_stopping": {"Tc on Ir": {"energy_in_the_laboratory_eV": 453, "eV_Å²": {"r²SCAN": 668.0, "ZBL": 764.0}}, "Ir on Tc": {"energy_in_the_laboratory_eV": 889, "eV_Å²": {"r²SCAN": 1310.0, "ZBL": 1500.0}}}}, {"energy_eV": 1000, "area_Å²": {"r²SCAN": 1.98, "LDA": 1.98, "PBE0": 1.98, "ωB97M-V": 1.98, "ZBL": 2.16, "Kr–C": 1.93, "Molière": 2.25}, "formulas'_errors_in_%_of_r²SCAN's_area": {"ZBL": 8.8, "Kr–C": -2.4, "Molière": 13.3}, "nuclear_stopping": {"Tc on Ir": {"energy_in_the_laboratory_eV": 1509, "eV_Å²": {"r²SCAN": 1340.0, "ZBL": 1460.0}}, "Ir on Tc": {"energy_in_the_laboratory_eV": 2963, "eV_Å²": {"r²SCAN": 2630.0, "ZBL": 2860.0}}}}, {"energy_eV": 3000, "area_Å²": {"r²SCAN": 1.12, "LDA": 1.12, "PBE0": 1.12, "ωB97M-V": 1.12, "ZBL": 1.2, "Kr–C": 1.09, "Molière": 1.29}, "formulas'_errors_in_%_of_r²SCAN's_area": {"ZBL": 7.7, "Kr–C": -2.5, "Molière": 15.7}, "nuclear_stopping": {"Tc on Ir": {"energy_in_the_laboratory_eV": 4528, "eV_Å²": {"r²SCAN": 2260.0, "ZBL": 2440.0}}, "Ir on Tc": {"energy_in_the_laboratory_eV": 8890, "eV_Å²": {"r²SCAN": 4440.0, "ZBL": 4790.0}}}}]}, "electronic_states": {"about": "In r²SCAN. The screening is the energy as a share of the bare nuclei's repulsion. The spin is the excess of electrons with one spin over those with the other, or 2S. Where S² is well over S(S + 1), the determinant mixes several spin states, and its spin needn't be the true ground state's. Other methods' spins are given where their lowest configuration's differs. A dipole is positive if the second atom's end is. The next configuration's energy is over the lowest's, and is given only where one that was run lies within 1 eV. It has to differ in its numbers of σ, π, δ or φ electrons, or of doubly filled orbitals.", "values": [{"distance_Å": 0.35, "screening": 0.0807, "electrons": "42 σ, 48 π, 24 δ, 6 φ", "spin": 0, "S²": 1.41, "highest_filled_level_eV": -3.69, "dipole_D": 0.53, "spin_in_other_methods": {"LDA": 2, "PBE0": 2, "ωB97M-V": 2, "Hartree–Fock": 2, "MP2": 2, "CCSD(T)": 2}, "next_configuration_eV": 0.65, "starts_tried": 21}, {"distance_Å": 0.4, "screening": 0.0633, "electrons": "43 σ, 48 π, 24 δ, 5 φ", "spin": 2, "S²": 2.0, "highest_filled_level_eV": -3.8, "dipole_D": -2.58, "spin_in_other_methods": {"Hartree–Fock": 4}, "next_configuration_eV": 0.41, "starts_tried": 25}, {"distance_Å": 0.45, "screening": 0.0495, "electrons": "42 σ, 50 π, 24 δ, 4 φ", "spin": 2, "S²": 2.02, "highest_filled_level_eV": -2.61, "dipole_D": -2.11, "spin_in_other_methods": {"PBE0": 4, "Hartree–Fock": 4}, "next_configuration_eV": 0.1, "starts_tried": 24}, {"distance_Å": 0.5, "screening": 0.0389, "electrons": "43 σ, 50 π, 23 δ, 4 φ", "spin": 4, "S²": 6.01, "highest_filled_level_eV": -3.12, "dipole_D": -1.68, "next_configuration_eV": 0.6, "starts_tried": 33}, {"distance_Å": 0.6, "screening": 0.0252, "electrons": "44 σ, 50 π, 22 δ, 4 φ", "spin": 6, "S²": 12.0, "highest_filled_level_eV": -3.58, "dipole_D": 1.47, "spin_in_other_methods": {"LDA": 4}, "next_configuration_eV": 0.07, "starts_tried": 24}, {"distance_Å": 0.7, "screening": 0.0169, "electrons": "44 σ, 50 π, 22 δ, 4 φ", "spin": 6, "S²": 12.0, "highest_filled_level_eV": -4.1, "dipole_D": 0.88, "next_configuration_eV": 0.31, "starts_tried": 25}, {"distance_Å": 0.8, "screening": 0.0113, "electrons": "44 σ, 50 π, 22 δ, 4 φ", "spin": 4, "S²": 6.1, "highest_filled_level_eV": -3.84, "dipole_D": -2.71, "spin_in_other_methods": {"Hartree–Fock": 6}, "next_configuration_eV": 0.34, "starts_tried": 24}, {"distance_Å": 0.9, "screening": 0.00748, "electrons": "44 σ, 50 π, 22 δ, 4 φ", "spin": 4, "S²": 6.04, "highest_filled_level_eV": -4.01, "dipole_D": -2.73, "spin_in_other_methods": {"Hartree–Fock": 6}, "next_configuration_eV": 0.48, "starts_tried": 17}, {"distance_Å": 1.0, "screening": 0.00496, "electrons": "44 σ, 50 π, 22 δ, 4 φ", "spin": 4, "S²": 6.03, "highest_filled_level_eV": -4.32, "dipole_D": -2.85, "spin_in_other_methods": {"Hartree–Fock": 6}, "next_configuration_eV": 0.23, "starts_tried": 24}, {"distance_Å": 1.1, "screening": 0.00327, "electrons": "45 σ, 49 π, 22 δ, 4 φ", "spin": 4, "S²": 6.01, "highest_filled_level_eV": -4.36, "dipole_D": -0.99, "spin_in_other_methods": {"Hartree–Fock": 6}, "next_configuration_eV": 0.08, "starts_tried": 21}, {"distance_Å": 1.2, "screening": 0.00213, "electrons": "45 σ, 48 π, 23 δ, 4 φ", "spin": 2, "S²": 2.0, "highest_filled_level_eV": -3.26, "dipole_D": -0.36, "next_configuration_eV": 0.18, "starts_tried": 48}, {"distance_Å": 1.3, "screening": 0.00134, "electrons": "45 σ, 48 π, 23 δ, 4 φ", "spin": 2, "S²": 2.0, "highest_filled_level_eV": -3.58, "dipole_D": -0.21, "next_configuration_eV": 0.6, "starts_tried": 44}, {"distance_Å": 1.4, "screening": 0.000804, "electrons": "45 σ, 48 π, 23 δ, 4 φ", "spin": 2, "S²": 2.01, "highest_filled_level_eV": -3.78, "dipole_D": -0.06, "next_configuration_eV": 0.86, "starts_tried": 36}, {"distance_Å": 1.5, "screening": 0.000445, "electrons": "45 σ, 48 π, 23 δ, 4 φ", "spin": 2, "S²": 2.01, "highest_filled_level_eV": -3.85, "dipole_D": 0.04, "next_configuration_eV": 0.72, "starts_tried": 34}, {"distance_Å": 1.6, "screening": 0.000208, "electrons": "45 σ, 48 π, 23 δ, 4 φ", "spin": 2, "S²": 2.01, "highest_filled_level_eV": -3.94, "dipole_D": 0.03, "spin_in_other_methods": {"MP2": 0}, "next_configuration_eV": 0.65, "starts_tried": 35}, {"distance_Å": 1.8, "screening": -4.04e-05, "electrons": "45 σ, 48 π, 23 δ, 4 φ", "spin": 2, "S²": 2.01, "highest_filled_level_eV": -4.13, "dipole_D": -0.42, "spin_in_other_methods": {"ωB97M-V": 0, "Hartree–Fock": 4, "MP2": 0, "CCSD(T)": 0}, "next_configuration_eV": 0.05, "starts_tried": 38}, {"distance_Å": 2.0, "screening": -0.000144, "electrons": "45 σ, 49 π, 22 δ, 4 φ", "spin": 4, "S²": 6.06, "highest_filled_level_eV": -4.51, "dipole_D": -1.59, "spin_in_other_methods": {"MP2": 2}, "next_configuration_eV": 0.24, "starts_tried": 41}]}, "convergence_with_the_basis": [{"distance_Å": 0.5, "r²SCAN_eV": {"double_zeta": 3733.7, "triple_zeta": 3708.8, "quadruple_zeta": 3701.0}, "triple_over_quadruple_in_%": 0.2}, {"distance_Å": 1.0, "r²SCAN_eV": {"double_zeta": 238.7, "triple_zeta": 236.3, "quadruple_zeta": 233.7}, "triple_over_quadruple_in_%": 1.1}, {"distance_Å": 1.4, "r²SCAN_eV": {"double_zeta": 28.44, "triple_zeta": 27.39, "quadruple_zeta": 27.08}, "triple_over_quadruple_in_%": 1.1}, {"distance_Å": 1.6, "r²SCAN_eV": {"double_zeta": 6.737, "triple_zeta": 6.183, "quadruple_zeta": 6.09}, "triple_over_quadruple_in_%": 1.5}], "against_VASP": {"about": "How close VASP's PAW files can come. These are other runs than those above: r²SCAN without spin and with Fermi smearing of 0.3 eV, for the pair and its atoms, so that both codes treat spin and occupations alike. The values are free energies. VASP had its PBE-made files, a cubic box of 11 Å and the stated cutoff. Its error is against PySCF with all electrons, and includes those of its frozen cores, its overlapping spheres, its cutoff and its box, and that of PySCF's basis. The box's reached 3.5% in tests with Cs, at 3 eV. VASP's error is given as a percentage only where the all-electron repulsion is over 3 eV. A null is a run that didn't converge or finish, as VASP's may not where its spheres overlap far.", "values": [{"distance_Å": 1.1, "all_electrons_eV": 138.4, "VASP_eV": {"Tc and Ir at 400 eV": 26.87, "Tc_pv and Ir at 400 eV": 94.77, "Tc_sv_GW and Ir_sv_GW at 900 eV": 155.3}, "error_in_%": {"Tc and Ir at 400 eV": -80.6, "Tc_pv and Ir at 400 eV": -31.5, "Tc_sv_GW and Ir_sv_GW at 900 eV": 12.2}}, {"distance_Å": 1.2, "all_electrons_eV": 80.95, "VASP_eV": {"Tc and Ir at 400 eV": 13.43, "Tc_pv and Ir at 400 eV": 58.11, "Tc_sv_GW and Ir_sv_GW at 900 eV": 90.91}, "error_in_%": {"Tc and Ir at 400 eV": -83.4, "Tc_pv and Ir at 400 eV": -28.2, "Tc_sv_GW and Ir_sv_GW at 900 eV": 12.3}}, {"distance_Å": 1.3, "all_electrons_eV": 45.63, "VASP_eV": {"Tc and Ir at 400 eV": 5.865, "Tc_pv and Ir at 400 eV": 34.65, "Tc_sv_GW and Ir_sv_GW at 900 eV": 50.7}, "error_in_%": {"Tc and Ir at 400 eV": -87.1, "Tc_pv and Ir at 400 eV": -24.1, "Tc_sv_GW and Ir_sv_GW at 900 eV": 11.1}}, {"distance_Å": 1.4, "all_electrons_eV": 23.91, "VASP_eV": {"Tc and Ir at 400 eV": 1.641, "Tc_pv and Ir at 400 eV": 19.69, "Tc_sv_GW and Ir_sv_GW at 900 eV": 26.14}, "error_in_%": {"Tc and Ir at 400 eV": -93.1, "Tc_pv and Ir at 400 eV": -17.7, "Tc_sv_GW and Ir_sv_GW at 900 eV": 9.3}}, {"distance_Å": 1.5, "all_electrons_eV": 10.68, "VASP_eV": {"Tc and Ir at 400 eV": -1.023, "Tc_pv and Ir at 400 eV": 9.84, "Tc_sv_GW and Ir_sv_GW at 900 eV": 11.52}, "error_in_%": {"Tc and Ir at 400 eV": -109.6, "Tc_pv and Ir at 400 eV": -7.9, "Tc_sv_GW and Ir_sv_GW at 900 eV": 7.9}}, {"distance_Å": 1.6, "all_electrons_eV": 2.737, "VASP_eV": {"Tc and Ir at 400 eV": -3.102, "Tc_pv and Ir at 400 eV": 3.157, "Tc_sv_GW and Ir_sv_GW at 900 eV": 3.035}}, {"distance_Å": 1.8, "all_electrons_eV": -4.524, "VASP_eV": {"Tc and Ir at 400 eV": -5.89, "Tc_pv and Ir at 400 eV": -4.064, "Tc_sv_GW and Ir_sv_GW at 900 eV": -4.46}}, {"distance_Å": 2.0, "all_electrons_eV": -6.47, "VASP_eV": {"Tc and Ir at 400 eV": -6.767, "Tc_pv and Ir at 400 eV": -6.314, "Tc_sv_GW and Ir_sv_GW at 900 eV": -6.438}}, {"distance_Å": 2.2, "all_electrons_eV": -6.36, "VASP_eV": {"Tc and Ir at 400 eV": -6.39, "Tc_pv and Ir at 400 eV": -6.3, "Tc_sv_GW and Ir_sv_GW at 900 eV": -6.335}}, {"distance_Å": 2.4, "all_electrons_eV": -5.517, "VASP_eV": {"Tc and Ir at 400 eV": -5.493, "Tc_pv and Ir at 400 eV": -5.482, "Tc_sv_GW and Ir_sv_GW at 900 eV": -5.493}}]}, "notes_on_the_results": {"doubts": ["r²SCAN's lowest free Tc atom has a hybrid of s and dz², where Hartree–Fock's and CCSD(T)'s is d⁵s². So their curves end in unlike atoms, and r²SCAN's last few eV are less sure, as are the formulas' errors against them.", "At 1.8 Å a coupled-cluster amplitude is over 0.25, so one determinant describes the pair poorly, and MP2 and CCSD(T) are less sure there.", "At 1.5, 1.6, 1.8 Å MP2 is over 1.5 eV and over 10% from CCSD(T), so its second order isn't enough there."]}, "run_times": ["a free atom's levels in PySCF, in r²SCAN and then Hartree–Fock, to choose its frozen core, 2 runs (1 atoms): 6 to 10 s each on 16 vCPUs (AMD EPYC).", "all-electron runs of a free atom in PySCF: a search of its configurations in r²SCAN, and then LDA, PBE0, ωB97M-V, Hartree–Fock, MP2 and CCSD(T), 2 runs (1 atoms): 174 to 340 s each on 16 vCPUs (AMD EPYC, Intel Xeon).", "all-electron runs of the pair at each distance in PySCF: a search of its configurations in r²SCAN, and then LDA, PBE0, ωB97M-V, Hartree–Fock, MP2 and CCSD(T) (2 atoms): 17,121 s on 32 vCPUs (AMD EPYC).", "a search of the pair's configurations, in all-electron Hartree–Fock in PySCF (2 atoms): 7,174 s on 32 vCPUs (Intel Xeon).", "all-electron runs of a free atom in PySCF, from each high-spin filling of its s and d orbitals: r²SCAN, LDA, PBE0, ωB97M-V, Hartree–Fock, MP2 and CCSD(T), 2 runs (1 atoms): 414 to 779 s each on 16 vCPUs (AMD EPYC, Intel Xeon).", "all-electron runs of the pair in PySCF, in each method, from its free atoms' Hartree–Fock orbitals (2 atoms): 2,106 s on 16 vCPUs (Intel Xeon).", "all-electron r²SCAN single points without spin in PySCF, of the pair and its atoms (2 atoms): 503 s on 16 vCPUs (AMD EPYC)."]}